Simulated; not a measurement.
{"formula": "CaAl12O19", "space_group": "P6_3mc", "property": "refractive index and optical absorption", "method": {"name": "r²SCAN by independent particles, moved to HSE06's gap, without excitons, local fields, phonons or spin–orbit coupling", "program": "dft", "known_error": "In our tests on 54 crystals with direct gaps over 1.2 eV, it missed the refractive index measured below the gap by 3% on average, while Abbe numbers were about a quarter too high, and absorption near the edge was often only half the measured."}, "notes": ["The onsets share the error of HSE06's gap. In our tests on 19 crystals other than halides to which it gave over 6 eV, HSE06 missed the measured gap, mostly an edge of absorption, by 0.65 eV on average, and was usually too narrow.", "The remaining notes are on the crystal's structure and ground state.", "The gap in r²SCAN is typically 20 to 30% too narrow, by our tests."], "values": {"refractive_index_at_long_wavelengths": 1.71, "electronic_permittivity": 2.93, "refractive_index_at_589_nm": 1.73, "refractive_index_at_589_nm_by_polarisation": {"across c": 1.73, "along c": 1.72}, "birefringence_at_long_wavelengths": 0.007, "birefringence_at_589_nm": 0.007, "abbe_number": 77, "onset_of_direct_absorption_at_1_per_μm_eV": 6.95, "onset_above_band_gap_eV": 0.56, "onset_of_direct_absorption_at_10_per_μm_eV": 7.61, "direct_absorption_at_589_nm_per_μm": 0, "efficiency_of_an_ideal_solar_cell_0.5_μm_thick_by_direct_absorption_percent": 0.0}, "measured": ["Measured on CaAl12O19 (P63/mmc): refractive index 1.7 (single crystal, approximate, 1-2% Nd).", "Measured on CaAl12O19 (hexagonal, P63/mmc): refractive index 1.757 (at 589 nm, in the basal plane).", "Measured on CaAl12O19 (P63/mmc): refractive index 1.78 (at 589 nm, along c).", "Measured on CaAl12O19 (P63/mmc): refractive index 1.79 (at 589 nm, in the basal plane).", "Measured on CaAl12O19 (hexagonal, P63/mmc): refractive index 1.763 (at 589 nm, in the basal plane).", "Measured on CaAl12O19 (P63/mmc): refractive index 1.758 (single crystal, at 589 nm, along c, about 3 wt% Ti, Fe, Si, Mg oxide impurities)."], "structure": {"cell": {"a": 5.557, "c": 21.905}, "sites": [["Ca", "2b", "1/3", "2/3", 0.0007], ["Al", "2a", 0, 0, 0.0143], ["Al", "2a", 0, 0, 0.2553], ["Al", "2b", "1/3", "2/3", 0.2832], ["Al", "2b", "1/3", "2/3", 0.4466], ["Al", "2b", "1/3", "2/3", 0.5644], ["Al", "2b", "1/3", "2/3", 0.7271], ["Al", "6c", 0.1677, 0.8323, 0.8645], ["Al", "6c", 0.1693, 0.8307, 0.1463], ["O", "2a", 0, 0, 0.1048], ["O", "2a", 0, 0, 0.4027], ["O", "2b", "1/3", "2/3", 0.2005], ["O", "2b", "1/3", "2/3", 0.8097], ["O", "6c", 0.1547, 0.8453, 0.7026], ["O", "6c", 0.1556, 0.8444, 0.3067], ["O", "6c", 0.1811, 0.8189, 0.5059], ["O", "6c", 0.4965, 0.5035, 0.9047], ["O", "6c", 0.497, 0.503, 0.1064]], "relaxed_in": "r²SCAN", "starting_structure": "a calculated one from the Alexandria database"}, "ground_state": {"method": "r²SCAN", "program": "dft", "energy_above_hull_meV_per_atom": 2, "magnetic_order": "none"}, "notes_on_the_results": {"notes": ["Every transition is moved up by 0.97 eV, which makes the least direct gap 6.39 eV, as in HSE06. That is also its band gap.", "The transition across r²SCAN's least direct gap, at Γ, is forbidden or nearly so: its Kane energy 2|p|²/m is under 0.01 eV. The first transition at that point whose mean Kane energy is 1 eV or more lies 0.52 eV higher.", "Direct absorption that is under 1 per μm, but can still matter in a thick piece, begins at the least direct gap of 6.39 eV.", "Some polarisation reaches 1 per μm at 6.91 eV, and at 7.26 eV all of them do, a spread of 0.35 eV. By axis, it is first reached at 7.26 eV across c and 6.91 eV along c.", "Up to 13 eV, the mean ε₂, smoothed, has a peak of 2.2 at 8.9 eV."]}, "run_times": {"this_property": ["HSE06 single point with band energies (64 atoms, 16 k-points, bands at 4 k-points): 1.9 min on 16 vCPUs (AMD EPYC).", "r²SCAN single point with independent-particle optics, 2 runs (64 atoms, 50 k-points): 38 s (1 k-point for the optics, 111 empty bands) and 12 min (157 empty bands) on 16 vCPUs (AMD EPYC).", "Together these used 3.8 vCPU-hours."]}}